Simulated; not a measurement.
{"formula": "MgCo8", "space_group": "I4/mmm", "property": "Bader charges", "method": {"name": "r²SCAN, with Bader's analysis of the density", "program": "our DFT code", "known_error": "In our tests on over 100 crystals, our DFT code's and VASP's mean charges of an element differed by 0.01 e in the median, and by about 0.3 e at most, in perchlorates, where our DFT code's match a calculation with all the electrons."}, "notes": ["Sites are numbered by element in the order of the structure's list, and are given only where an element's atoms differ by 0.05 e or more.", "A Bader charge is not an oxidation state: in a salt it's usually smaller, and in an alloy it also counts how the atoms share the space.", "Our own script averages the atoms' charges, and gives any maximum of the density on a bond between two like atoms of a non-metal or metalloid to those atoms.", "Electrons between the atoms, as in an electride, count as an atom's unless the density has a maximum there.", "The remaining notes are on the crystal's structure and ground state.", "r²SCAN puts the magnetic metals Cr, Fe and Co too low in energy beside many of their compounds, so one that has been made can seem unstable, most of all where that element is among its competing phases.", "r²SCAN can give a metal moments that are too large, or that the real one lacks, and can choose the wrong order."], "values": {"mean_charges_e": {"Mg": 1.58, "Co": -0.2}, "charges_of_unlike_sites_e": {"Co1": -0.26, "Co2": -0.14}, "mean_basin_volumes_Å3": {"Mg": 4.8, "Co": 12.2}}, "structure": {"cell": {"a": 7.569, "c": 3.585}, "sites": [["Mg", "2a", 0, 0, 0], ["Co", "8h", 0.3232, 0.3232, 0], ["Co", "8i", 0.3418, 0, 0]], "relaxed_in": "r²SCAN", "starting_structure": "a calculated one from the Alexandria database"}, "ground_state": {"method": "r²SCAN", "program": "our DFT code", "energy_above_hull_meV_per_atom": 74, "magnetic_order": "ferromagnetic"}, "run_times": {"this_property": ["Our DFT code, r²SCAN single point with Bader charges (9 atoms, 1,029 k-points, spin-polarised): 1.9 min on 4 vCPUs (AMD EPYC)."]}}